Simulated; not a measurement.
{"formula": "Nb12ZnIn3", "space_group": "Pmmm", "property": "Bader charges", "method": {"name": "r²SCAN, with Bader's analysis of the density", "program": "our DFT code", "known_error": "In our tests on over 100 crystals, our DFT code's and VASP's mean charges of an element differed by 0.01 e in the median, and by about 0.3 e at most, in perchlorates, where our DFT code's match a calculation with all the electrons."}, "notes": ["Sites are numbered by element in the order of the structure's list, and are given only where an element's atoms differ by 0.05 e or more.", "A Bader charge is not an oxidation state: in a salt it's usually smaller, and in an alloy it also counts how the atoms share the space.", "Our own script averages the atoms' charges, and gives any maximum of the density on a bond between two like atoms of a non-metal or metalloid to those atoms.", "Electrons between the atoms, as in an electride, count as an atom's unless the density has a maximum there."], "values": {"mean_charges_e": {"Nb": 0.26, "Zn": -0.71, "In": -0.8}, "charges_of_unlike_sites_e": {"Nb1": 0.24, "Nb2": 0.26, "Nb3": 0.22, "Nb4": 0.3, "Nb5": 0.26}, "mean_basin_volumes_Å3": {"Nb": 17.9, "Zn": 16.3, "In": 20.6}}, "structure": {"cell": {"a": 5.267, "b": 5.269, "c": 10.546}, "sites": [["Nb", "2i", 0.2602, 0, 0], ["Nb", "2j", 0.2447, 0, 0.5], ["Nb", "2r", 0, 0.5, 0.1195], ["Nb", "2r", 0, 0.5, 0.3717], ["Nb", "4v", 0.5, 0.253, 0.2422], ["Zn", "1f", 0.5, 0.5, 0], ["In", "1h", 0.5, 0.5, 0.5], ["In", "2q", 0, 0, 0.2495]], "relaxed_in": "r²SCAN", "starting_structure": "a calculated one from the Alexandria database"}, "ground_state": {"method": "r²SCAN", "program": "our DFT code", "energy_above_hull_meV_per_atom": 49, "magnetic_order": "none"}, "run_times": {"this_property": ["Our DFT code, r²SCAN single point with Bader charges (16 atoms, 294 k-points): 31 s on 16 vCPUs (Intel Xeon)."]}}